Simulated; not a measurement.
{"formula": "Ba2MgF6", "space_group": "P2_1/c", "property": "effective masses", "method": {"name": "r²SCAN without spin–orbit coupling or phonons, as the bare bands' conductivity masses, averaged over each edge's carriers at 300 K", "program": "The DFT code and BoltzTraP2 26.3.1", "known_error": "We have no test on bands as narrow as its holes', whose masses depend strongly on the functional, and whose real carriers often hop as small polarons, while in our tests the electrons' masses of 12 semiconductors were 8% off HSE06's."}, "notes": ["A carrier's mass is the harmonic mean over directions.", "The distance to the next band is the least at one k-point, among the states within 0.1 eV of the edge.", "Values are capped at 50 mₑ. A heavier mass is only rough, and the interpolation's noise can make it far too light.", "Coordinates of k are in the reciprocal axes of the conventional cell.", "The remaining notes are on the crystal's structure and ground state.", "The gap of a halide in r²SCAN is typically 25 to 35% too narrow, by our tests."], "caution": "The crystal's structure or ground state is in some doubt; see the notes after the results.", "structure": {"cell": {"a": 5.588, "b": 6.8, "c": 9.452, "beta": 121.46}, "sites": [["Ba", "4e", 0.2806, 0.0923, 0.7374], ["Mg", "2a", 0, 0, 0], ["F", "4e", 0.1377, 0.0397, 0.2357], ["F", "4e", 0.1961, 0.7368, 0.0566], ["F", "4e", 0.336, 0.1414, 0.0378]], "relaxed_in": "r²SCAN", "starting_structure": "a calculated one from the Alexandria database"}, "values": {"electron_mass_mₑ": 0.54, "electron_masses_by_direction_mₑ": {"at 5° from a": 0.52, "along b": 0.55, "at 5° from the normal to the ab plane": 0.56}, "electron_density_of_states_mass_mₑ": 0.53, "effective_density_of_conduction_states_at_300_K_per_cm3": 9.8e+18, "conduction_bottom_at": "Γ", "distance_to_the_next_conduction_band_eV": 1.03, "hole_mass_mₑ": 15, "hole_masses_by_direction_mₑ": {"along b": 6.5, "at 7° from c": 36, "at 7° from the normal to the bc plane": "over 50"}, "hole_density_of_states_mass_mₑ": 25, "effective_density_of_valence_states_at_300_K_per_cm3": 3.1e+21, "valence_top_at": "near k = (0.27, 0.41, −0.09)", "distance_to_the_next_valence_band_eV": 0.0}, "ground_state": {"method": "r²SCAN", "program": "dft", "energy_above_hull_meV_per_atom": 51, "magnetic_order": "none"}, "notes_on_the_results": {"notes": ["Holes, whose edge lies at a point near k = (0.27, 0.41, −0.09): 6.49 mₑ along b, 36.2 at 7° from c and 75 at 7° from the normal to the bc plane, with a harmonic mean of 15.4. Their density-of-states mass, with all bands and valleys, is 24.7 mₑ. At the edge's own wavevector, the next band lies 0.02 eV lower. Among the states within 0.1 eV of the edge, that vertical distance falls to zero.", "The remaining notes are on the crystal's structure and ground state.", "Another structure of this formula, one from Alexandria in space group I4/mmm, lies 44 meV per atom below the crystal."]}, "run_times": {"this_property": ["r²SCAN single point with band energies, 5 runs (18 atoms, 36 k-points): from 10 s (bands at 60 k-points) to 23 s (bands at 320 k-points) on 16 vCPUs (AMD EPYC), summing to 81 s.", "r²SCAN single point with band energies (18 atoms, 36 k-points, bands at 1 k-point): 9 s on 4 vCPUs (AMD EPYC).", "BoltzTraP2, band interpolation and Boltzmann transport (18 atoms, 13 bands, 483 irreducible k-points): 6 s on 4 vCPUs (AMD EPYC).", "Together these used 23 vCPU-minutes."]}}